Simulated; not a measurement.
{"property": "how strain changes a point defect's energies", "host": "fluorite-type CoSi2", "formula": "CoSi2", "defect": "Sn on a site of Si", "symbol": "Sn_Si", "method": "Plane-wave PAW DFT, in a supercell of 96 sites with 6×6×6 k-points, Methfessel–Paxton smearing of 0.2 eV and the defect's own symmetry, at 0 K and without vibrations, dispersion or spin–orbit coupling. It started on that site and was rattled and relaxed, and no other site was searched. PBEsol relaxed the atoms to 0.005 eV/Å without strain, and to 0.01 at each strain of the series. r²SCAN and RPBE each moved the atoms again, without strain. Each method has its own lattice and elastic constants, and its cutoff's middle is 390 eV in PBEsol, 570 eV in r²SCAN and 390 eV in RPBE. Each relaxed cell was searched for lower electronic states of that symmetry. A strained one starts from the unstrained structure and magnetic order, so another form may come lower under strain. Dipoles come from the stress less the perfect supercell's, averaged over the defect's own symmetry.", "known_error": "On about 4×4×4 k-points the main method (PBEsol, or RPBE in Fe, Co and Ni) missed 63 measured volumes of solutes and vacancies in elemental metals by just over 25% of their mean size on average, with every clear sign right, which narrowly fails a mark that was set beforehand. It was worst in iron and for both vacancies that were checked, whose contractions came out about twice the measured ones. No compound was checked. The series' departures from straight lines depend on the k-mesh, and are unsure.", "definitions": "Strain and stress are positive in tension. The conventional cell's a lies along x and its b in the plane of x and y, and tensors are listed as xx, yy, zz, yz, xz and xy. The elastic dipole is minus the formation energy's slope in the strain, with the atoms' chemical potentials fixed. The relaxation volume is that energy's slope in the pressure, where 1 Å³ is 6.24 meV/GPa. It's the crystal's change of volume at a fixed number of sites. An atom's listed neighbours are only its nearest, and may leave out bonds that are over about a tenth longer. Under biaxial strain the crystal is a film on the named plane with a free face, and under uniaxial stress a bar along the named direction with free sides, both by linear elasticity.", "notes": [], "host_crystal": {"space_group": "Fm-3m", "a_b_c_Å": {"PBEsol": [5.312, 5.312, 5.312], "r²SCAN": [5.315, 5.315, 5.315], "RPBE": [5.391, 5.391, 5.391]}, "volume_per_atom_Å3": {"PBEsol": 12.49, "r²SCAN": 12.51, "RPBE": 13.05}, "bulk_modulus_GPa": {"PBEsol": 194, "r²SCAN": 197, "RPBE": 171}, "elastic_constants_in_PBEsol_GPa": {"C11": 263, "C12": 160, "C44": 96}}, "structure_in_PBEsol": {"point_group_within_0.04_Å": "-43m", "in_words": "One Sn has 4 Co at 2.43 Å, and lies on a site of Si, which in the perfect crystal has 4 neighbours at a mean 2.30 Å.", "nearest_atoms_Å": ["Sn 0.00 0.00 0.00", "Co -1.40 -1.40 -1.40", "Co -1.40 1.40 1.40", "Co 1.40 1.40 -1.40", "Co 1.40 -1.40 1.40"]}, "Bader_charges_and_volumes_in_PBEsol": "Sn +0.53 e and 16.1 Å³; the perfect host's Co -1.17 e and 13.5 Å³; the perfect host's Si +0.58 e and 12.0 Å³", "elastic_dipole_eV": {"PBEsol": [12.1, 12.1, 12.1, 0.0, 0.0, 0.0], "r²SCAN": [12.6, 12.6, 12.6, 0.0, 0.0, 0.0], "RPBE": [11.8, 11.8, 11.8, 0.0, 0.0, 0.0]}, "relaxation_volume_Å3": {"PBEsol": 9.9, "r²SCAN": 10.2, "RPBE": 11.0}, "slopes_of_the_formation_energy": {"meV_per_%_of_biaxial_strain": {"(0 0 1)": {"PBEsol": -94, "r²SCAN": -101, "RPBE": -88}}, "meV_per_%_of_strain_under_uniaxial_stress": {"[1 0 0]": {"PBEsol": -29, "r²SCAN": -31, "RPBE": -27}}}, "agreement_of_the_methods": "Each of the defect's volumes and slopes has 3 methods. Of the 3 that aren't close to zero, they agree on every sign, and their range is a median 12% of the largest size.", "series_in_PBEsol": {"hydrostatic_pressure": {"volume_change_%": [-1.5, 0.0, 1.5], "pressure_GPa": [3.02, 0.0, -2.81], "defect": {"change_in_formation_energy_meV": [184, 0, -178], "mean_distance_from_Sn_to_its_4_nearest_Co_Å": [2.413, 2.426, 2.44]}}, "biaxial_strain_on_(0 0 1)": {"strain_%": [-2.0, -1.0, 0.0, 1.0, 2.0], "stress_GPa": [-4.57, -2.27, 0.0, 2.28, 4.63], "volume_change_per_unit_strain": 0.78, "defect": {"change_in_formation_energy_meV": [207, 99, 0, -89, -167], "mean_distance_from_Sn_to_its_4_nearest_Co_Å": [2.414, 2.42, 2.426, 2.434, 2.441]}}, "uniaxial_stress_along_[1 0 0]": {"strain_%": [-1.0, 0.0, 1.0], "stress_GPa": [-1.47, 0.0, 1.36], "volume_change_per_unit_strain": 0.24, "defect": {"change_in_formation_energy_meV": [31, 0, -28], "mean_distance_from_Sn_to_its_4_nearest_Co_Å": [2.424, 2.426, 2.429]}}}, "run_times": ["PBEsol relaxation, in the DFT code (96 atoms): 53 s on 16 vCPUs (Intel Xeon).", "PBEsol relaxation and search for lower states of the perfect supercell, in the DFT code (96 atoms): 55 s on 16 vCPUs (AMD EPYC).", "PBEsol relaxation and search for lower states, in the DFT code (96 atoms): 187 s on 16 vCPUs (Intel Xeon).", "PBEsol relaxations and searches for lower states under strain of the perfect supercell, in the DFT code, 3 runs (96 atoms): 101 to 382 s each on 16 vCPUs (AMD EPYC).", "PBEsol relaxations and searches for lower states under strain, in the DFT code, 3 runs (96 atoms): 300 to 1,200 s each on 16 vCPUs (AMD EPYC, Intel Xeon).", "r²SCAN relaxation and search for lower states of the perfect supercell, in the DFT code (96 atoms): 144 s on 16 vCPUs (AMD EPYC).", "r²SCAN relaxation and search for lower states, in the DFT code (96 atoms): 1,220 s on 16 vCPUs (Intel Xeon).", "RPBE relaxation and search for lower states of the perfect supercell, in the DFT code (96 atoms): 84 s on 16 vCPUs (AMD EPYC).", "RPBE relaxation and search for lower states, in the DFT code (96 atoms): 601 s on 16 vCPUs (Intel Xeon)."]}